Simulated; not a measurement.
{"formula": "RbUI6", "space_group": "C2/m", "property": "magnetic ground state among collinear orders", "method": {"name": "r²SCAN+rVV10", "program": "dft", "known_error": "On compounds of Ce, Yb and the actinides in our tests, it told rightly whether a magnet has a net moment or is an antiferromagnet in 29 of 41, and gave moments to 30 of 43 that have no magnetic order. Its competing phases and elements may have used any of our builds. Put on one zero, their energies agreed within 0.13 meV per atom in nine of ten, but about one magnetic run in fifty ended in another state."}, "notes": ["The moments are spins alone, and a site's is that within a sphere whose radius is about 0.4 of its atom's shortest bond.", "A label such as I1 counts that element's sites, in the structure's order.", "The values with spin–orbit coupling rest on a further run, with no atom moved and the spins started along c. All the others leave it out. A small change in an actinide's spin doesn't show that the coupling matters little.", "A partly filled 5f shell has several states in r²SCAN, and a calculation can end in one that is up to 0.1 eV per atom above the lowest, with another gap and another ranking of the magnetic orders.", "The moments on uranium are the spins alone, without the orbital moment, which opposes the spin and is usually as large or larger. The real moments on uranium, and their order, may be quite different, or they may vanish.", "r²SCAN puts the filled 5f levels of uranium too high and the empty ones too low, so the real gap may be much wider than r²SCAN's, as it was by 1.5 to 2 eV in our tests of three dioxides."], "caution": "Some of these results are doubtful; see the notes after them.", "structure": {"cell": {"a": 9.062, "b": 11.68, "c": 7.209, "beta": 104.55}, "sites": [["Rb", "2a", 0, 0, 0], ["U", "2d", 0, 0.5, 0.5], ["I", "4i", 0.2165, 0, 0.6206], ["I", "8j", 0.1208, 0.3234, 0.7834]], "relaxed_in": "r²SCAN+rVV10", "starting_structure": "a calculated one from the Alexandria database"}, "values": {"magnetic_order": "antiferromagnetic", "kind_of_order_is_decided_in_this_method": true, "net_moment_μB_per_formula_unit": 0.0, "site_moments_μB": {"U": [1.43, -1.43], "I1": [0.06, -0.06], "I2": [0.06, -0.06]}, "with_spin_orbit": {"sizes_of_spin_moments_μB": {"U": 1.3}}, "without_it_on_the_same_k_points": {"sizes_of_spin_moments_μB": {"U": 1.43}}, "list_of_orders": [{"order": "the ground state's order (spins opposed in none of the U–U pairs at 7.21 Å and all at 7.39 Å)", "energy_meV_per_magnetic_atom": -7.1}, {"order": "spins opposed in all of the U–U pairs at 7.21 Å and none at 7.39 Å", "energy_meV_per_magnetic_atom": -6.2}, {"order": "spins opposed in all of the U–U pairs at 7.21 Å and half at 7.39 Å", "energy_meV_per_magnetic_atom": -5.1}, {"order": "spins opposed in none of the U–U pairs at 7.21 Å and half at 7.39 Å", "energy_meV_per_magnetic_atom": -4.6}, {"order": "parallel spins", "energy_meV_per_magnetic_atom": 0}]}, "ground_state": {"method": "r²SCAN+rVV10", "program": "dft", "energy_above_hull_meV_per_atom": 14}, "notes_on_the_results": {"notes": ["By their coarse meshes of k-points, the list's energies can be several meV off.", "The crystal's strongest bonds, judged by their lengths, formed layers before its relaxation, and now form a three-dimensional network.", "Spins are parallel out to 7.21 Å, and opposed in all of the U–U pairs at 7.39 Å and in none at 9.06 Å. The spins form alternating (010) layers, 5.8 Å apart. With its spins parallel, the net moment is 1.00 μB per formula unit, which counts the spin outside the spheres too.", "This is the lowest state found from 11 collinear starts. The list's distances and energies, per U, are from rougher runs with fewer k-points, on the structure relaxed from parallel spins. With the full k-points, and relaxed only where that promised a gain, this state lies 7.1 meV per U below parallel spins. Relaxing this order promised next to no gain, so its structure is the one to which the parallel start relaxed. The list leaves out further states, from −2.0 up."]}}